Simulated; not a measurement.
{"material": "TiCu on Ge(001)", "family": "metallic compounds on silicon and germanium", "design": {"semiconductor": "Ge", "face": "(001)", "contact": "TiCu"}, "name": "TiCu on Ge(001)", "semiconductor": "Ge", "semiconductor_face": "(001)", "contact": "TiCu", "contact_structure": "relaxed from COD 1524654", "contact_space_group": "P4/nmm", "spin": "none, so any magnetic order is left out", "terminating_element": null, "segregated_element": null, "method": "Periodic cells of alternating semiconductor and contact, each with two interfaces and its own orientation of the contact, which takes the strain. The learned potential PET-MAD chose each cell's endings and arrangement. Our DFT code then relaxed all but the semiconductor's middle in r²SCAN (PAW, 480 eV). A barrier joins r²SCAN's Fermi level to the bulk's HSE06 band edges through the electrostatic potential in that middle, with spin–orbit coupling in the valence edge. It and the interface energy are means of the cell's two interfaces. The interface energy is against the bulk semiconductor and the strained contact, whose strain energy is the learned potential's, at the chemical potentials given, and against the pure element for any added atoms. A relaxation has settled once its forces are under 0.12 eV/Å and the next step promises under 0.03 eV, or once they are under 0.35 eV/Å and two steps have gained under 0.03 eV.", "check_against_measurements": {"summary": "This method failed its comparison with measurements on such contacts. Against published barriers of 12 compound contacts on Si and Ge, half of them sputtered nitrides and most with one reading, it was 0.30 eV off (root mean square). The difference between two contacts was 0.36 eV off, which is worse than the 0.26 eV of predicting none, and had the right sign in only 7 of 18 pairs that differ by 0.2 eV or more. Three of the nitrides, including the worst miss, had an amorphous layer at the interface, which the calculation lacks, but it fails without them too. SiGe and interface energies are unchecked. So these values are this method's, and aren't known to be a real contact's.", "properties": {}}, "known_limit": "In the comparison with measurements, six of the seven contacts on Ge whose electron barriers were calculated under 0.35 eV measure 0.49 to 0.60 eV. So a low calculated electron barrier on Ge, or a high one for holes, is probably not a real contact's.", "notes": ["every interface is clean and at 0 K; the search lets the outer 3 to 4 Å of each crystal mix, which for a reactive metal can take up most or all of the contact, as that may be only 11 Å thick", "the search is short and can miss the lowest arrangement, and the barriers have no image lowering or band bending", "the k-mesh is shifted to leave out the zone's centre, so states at a band's very edge aren't sampled; a negative barrier means that the Fermi level lies in the band, and its size is rough", "VASP supplied the band edges' small steps from the k-mesh to the true extrema, and the spin–orbit shift"], "caution": "Some of these results are doubtful; see the notes after them.", "electron_barrier_eV": 0.47, "hole_barrier_eV": 0.18, "hse06_band_gap_eV": 0.65, "interface_energy_J_per_m2": -0.3, "values_are": "means over the cells", "cells_without_a_result": 0, "barrier_standard_error_eV": 0.08, "barrier_standard_error_is": "from the 0.14 eV by which such a contact's cells usually scatter", "chemical_potentials_against_the_elements_eV": {"Ge": 0.0, "Ti": -0.15, "Cu": -0.15}, "cells": [{"contact_face": "(001)", "contact_strains_percent": [2.3, 2.3], "area_angstrom2": 80.5, "formula": "Cu32Ge84Ti52", "electron_barrier_eV": 0.49, "hole_barrier_eV": 0.17, "interface_energy_J_per_m2": -0.3, "depth_of_the_deepest_atom_whose_bonding_differs_from_the_bulks_angstrom": 4.3, "k_mesh": [4, 4, 1], "largest_force_eV_per_angstrom": 0.071, "relaxation_settled": true, "thickest_mixed_layer_angstrom": 3.3, "contact_atoms": 84, "contact_atoms_over_3.6_angstrom_from_the_semiconductors": 42, "structure_from_the_learned_potential": {"lattice_angstrom": [[4.013, 8.027, 0.0], [-8.027, 4.013, 0.0], [-2.913, 3.221, 38.111]], "species": ["Cu", "Cu", "Cu", "Cu", "Cu", "Cu", "Cu", "Cu", "Ti", "Ti", "Ti", "Ti", "Ti", "Ti", "Ti", "Ti", "Ge", "Ge", "Ge", "Ti", "Ge", "Ge", "Ti", "Ti", "Ti", "Ti", "Ge", "Ti", "Ti", "Ti", "Ge", "Ti", "Ge", "Ge", "Ti", "Ge", "Ge", "Ge", "Ge", "Ge", "Ge", "Ge", "Ge", "Ge", "Ge", "Ge", "Ge", "Ge", "Ge", "Ge", "Ge", "Ge", "Ge", "Ge", "Ge", "Ge", "Ge", "Ge", "Ge", "Ge", "Ge", "Ge", "Ge", "Ge", "Ge", "Ge", "Ge", "Ge", "Ge", "Ge", "Ge", "Ge", "Ge", "Ge", "Ge", "Ge", "Ge", "Ge", "Ge", "Ge", "Ge", "Ge", "Ge", "Ge", "Ge", "Ge", "Ge", "Ge", "Ge", "Ge", "Ge", "Ge", "Ge", "Ge", "Ge", "Ge", "Ge", "Ge", "Ge", "Ge", "Ge", "Ge", "Ti", "Ti", "Ti", "Ge", "Ge", "Ge", "Ge", "Ge", "Ge", "Ge", "Ti", "Ti", "Ti", "Ti", "Ti", "Ti", "Ti", "Ge", "Ti", "Ti", "Ti", "Ti", "Ti", "Ti", "Ti", "Ti", "Cu", "Cu", "Cu", "Cu", "Cu", "Cu", "Cu", "Cu", "Cu", "Cu", "Cu", "Cu", "Cu", "Cu", "Cu", "Cu", "Ti", "Ti", "Ti", "Ti", "Ti", "Ti", "Ti", "Ti", "Ti", "Ti", "Ti", "Ti", "Ti", "Ti", "Ti", "Ti", "Cu", "Cu", "Cu", "Cu", "Cu", "Cu", "Cu", "Cu"], "cartesian_positions_angstrom": [[-0.536, 9.723, -15.723], [-5.677, 4.781, -15.673], [0.647, 6.564, -15.654], [3.278, 7.514, -15.638], [-1.697, 2.681, -15.642], [-2.663, 5.8, -15.603], [1.402, 3.464, -15.613], [-3.418, 8.421, -15.6], [-2.577, 10.643, -14.462], [-0.626, 4.665, -14.423], [0.278, 1.469, -14.267], [1.377, 8.695, -14.278], [-3.759, 3.812, -14.288], [2.734, 5.359, -14.229], [-1.445, 7.702, -14.126], [-4.643, 6.555, -13.751], [1.073, 3.482, -12.914], [0.799, 6.47, -12.978], [-0.396, 9.841, -12.698], [-1.804, 2.822, -12.717], [-2.36, 5.399, -12.724], [-6.123, 4.12, -12.489], [3.261, 7.54, -12.51], [-3.091, 9.317, -12.225], [-5.515, 8.892, -11.329], [-0.975, 7.523, -11.337], [-3.72, 7.015, -11.116], [-6.09, 6.083, -10.817], [-3.954, 4.193, -10.9], [-0.289, 4.562, -10.912], [-0.476, 1.694, -10.934], [1.113, 9.585, -10.386], [1.435, 6.938, -10.301], [-1.533, 9.945, -10.096], [-3.817, 11.431, -9.946], [-2.054, 5.936, -9.554], [-6.026, 7.657, -8.737], [-2.151, 3.53, -8.644], [-5.818, 4.756, -8.63], [-1.882, 8.125, -8.386], [2.003, 8.423, -8.293], [-0.022, 3.937, -7.278], [-4.073, 8.072, -7.193], [-7.873, 4.024, -7.177], [-3.992, 4.096, -7.081], [0.045, 7.998, -6.896], [-0.027, 10.089, -5.641], [-3.989, 6.103, -5.677], [-4.01, 10.05, -5.717], [0.011, 2.011, -5.714], [-0.004, 5.896, -5.687], [2.007, 6.02, -4.257], [-2.007, 2.007, -4.257], [-2.007, 6.02, -4.257], [-2.007, 10.033, -4.257], [-6.02, 6.02, -4.257], [2.007, 8.027, -2.838], [-2.007, 4.013, -2.838], [-2.007, 8.027, -2.838], [-6.02, 4.013, -2.838], [-6.02, 8.027, -2.838], [-4.013, 8.027, -1.419], [0.0, 0.0, -1.419], [0.0, 4.013, -1.419], [0.0, 8.027, -1.419], [-4.013, 4.013, -1.419], [-4.013, 10.033, 0.0], [0.0, 2.007, 0.0], [0.0, 6.02, 0.0], [0.0, 10.033, 0.0], [-4.013, 6.02, 0.0], [-2.007, 6.02, 1.419], [-2.007, 10.033, 1.419], [-6.02, 6.02, 1.419], [2.007, 6.02, 1.419], [-2.007, 2.007, 1.419], [-2.007, 8.027, 2.838], [-6.02, 4.013, 2.838], [-6.02, 8.027, 2.838], [2.007, 8.027, 2.838], [-2.007, 4.013, 2.838], [0.0, 4.013, 4.257], [0.0, 8.027, 4.257], [-4.013, 4.013, 4.257], [-4.013, 8.027, 4.257], [0.0, 0.0, 4.257], [-0.046, 5.989, 5.615], [-0.006, 10.036, 5.717], [-4.003, 6.025, 5.68], [-3.955, 10.061, 5.749], [0.001, 1.997, 5.701], [1.94, 6.171, 7.007], [-5.992, 5.908, 7.102], [-2.003, 5.914, 7.113], [-2.025, 2.057, 7.173], [-1.939, 10.064, 7.279], [1.752, 4.188, 8.292], [-1.395, 7.857, 8.47], [1.123, 7.946, 8.506], [-2.503, 4.064, 8.745], [-5.07, 3.878, 8.917], [-3.654, 11.667, 9.596], [-6.226, 6.188, 9.664], [-1.432, 1.666, 9.724], [-2.32, 9.507, 10.252], [-4.811, 8.482, 10.41], [-0.058, 3.607, 10.761], [-3.789, 2.34, 10.875], [-1.698, 6.887, 11.034], [1.434, 7.722, 11.204], [-4.154, 5.954, 11.184], [0.44, 1.099, 11.591], [-2.241, 4.367, 11.683], [-5.476, 3.878, 12.105], [-4.429, 10.596, 12.232], [0.477, 5.691, 12.314], [-6.132, 7.111, 12.457], [-1.713, 1.779, 12.5], [-0.708, 8.683, 12.551], [-3.472, 8.085, 12.958], [-4.331, 5.787, 13.991], [-3.583, 2.798, 14.007], [1.478, 7.732, 14.054], [-0.505, 3.773, 14.041], [-7.476, 4.864, 14.099], [-1.532, 6.635, 14.093], [-2.413, 10.058, 14.192], [-5.549, 8.958, 14.301], [-1.576, 1.784, 15.416], [-6.372, 6.813, 15.45], [-0.545, 8.674, 15.454], [-5.442, 4.013, 15.489], [-4.44, 10.933, 15.518], [0.404, 5.798, 15.512], [-2.496, 4.629, 15.519], [-3.436, 7.954, 15.56], [-3.616, 2.688, 16.71], [1.537, 7.767, 16.732], [-7.524, 4.917, 16.74], [-2.382, 9.929, 16.772], [-1.591, 6.722, 16.758], [-0.434, 3.733, 16.715], [-5.519, 8.917, 16.811], [-4.378, 5.916, 16.732], [-5.487, 3.88, 18.12], [-0.48, 8.734, 18.132], [-1.524, 1.789, 18.109], [-4.437, 10.874, 18.15], [-3.478, 7.888, 18.159], [-2.518, 4.741, 18.132], [0.486, 5.808, 18.154], [-6.473, 6.872, 18.13], [-3.543, 2.752, 19.808], [1.589, 7.788, 19.838], [-7.491, 4.877, 19.804], [-2.4, 9.839, 19.825], [-1.534, 6.765, 19.848], [-0.527, 3.812, 19.811], [-5.485, 8.899, 19.853], [-4.516, 5.864, 19.815], [-5.493, 3.866, 21.194], [-0.378, 8.65, 21.234], [-1.546, 1.82, 21.157], [-4.289, 10.84, 21.272], [-3.506, 7.885, 21.18], [-2.643, 4.739, 21.221], [0.483, 5.857, 21.245], [-6.527, 6.959, 21.206]]}, "structure_relaxed_in_r2scan": {"lattice_angstrom": [[4.013, 8.027, 0.0], [-8.027, 4.013, 0.0], [-2.776, 3.287, 38.147]], "species": ["Cu", "Cu", "Cu", "Cu", "Cu", "Cu", "Cu", "Cu", "Ti", "Ti", "Ti", "Ti", "Ti", "Ti", "Ti", "Ti", "Ge", "Ge", "Ge", "Ti", "Ge", "Ge", "Ti", "Ti", "Ti", "Ti", "Ge", "Ti", "Ti", "Ti", "Ge", "Ti", "Ge", "Ge", "Ti", "Ge", "Ge", "Ge", "Ge", "Ge", "Ge", "Ge", "Ge", "Ge", "Ge", "Ge", "Ge", "Ge", "Ge", "Ge", "Ge", "Ge", "Ge", "Ge", "Ge", "Ge", "Ge", "Ge", "Ge", "Ge", "Ge", "Ge", "Ge", "Ge", "Ge", "Ge", "Ge", "Ge", "Ge", "Ge", "Ge", "Ge", "Ge", "Ge", "Ge", "Ge", "Ge", "Ge", "Ge", "Ge", "Ge", "Ge", "Ge", "Ge", "Ge", "Ge", "Ge", "Ge", "Ge", "Ge", "Ge", "Ge", "Ge", "Ge", "Ge", "Ge", "Ge", "Ge", "Ge", "Ge", "Ge", "Ge", "Ti", "Ti", "Ti", "Ge", "Ge", "Ge", "Ge", "Ge", "Ge", "Ge", "Ti", "Ti", "Ti", "Ti", "Ti", "Ti", "Ti", "Ge", "Ti", "Ti", "Ti", "Ti", "Ti", "Ti", "Ti", "Ti", "Cu", "Cu", "Cu", "Cu", "Cu", "Cu", "Cu", "Cu", "Cu", "Cu", "Cu", "Cu", "Cu", "Cu", "Cu", "Cu", "Ti", "Ti", "Ti", "Ti", "Ti", "Ti", "Ti", "Ti", "Ti", "Ti", "Ti", "Ti", "Ti", "Ti", "Ti", "Ti", "Cu", "Cu", "Cu", "Cu", "Cu", "Cu", "Cu", "Cu"], "cartesian_positions_angstrom": [[-0.725, 9.59, -15.701], [-5.811, 4.722, -15.7], [0.453, 6.524, -15.635], [3.152, 7.536, -15.622], [-1.831, 2.591, -15.634], [-2.824, 5.696, -15.607], [1.286, 3.462, -15.62], [-3.575, 8.39, -15.586], [-2.739, 10.634, -14.453], [-0.745, 4.599, -14.413], [0.172, 1.488, -14.261], [1.222, 8.614, -14.267], [-3.911, 3.692, -14.337], [2.616, 5.358, -14.21], [-1.7, 7.638, -14.017], [-4.838, 6.412, -13.75], [0.974, 3.486, -12.877], [0.655, 6.414, -12.955], [-0.54, 9.782, -12.729], [-1.958, 2.757, -12.756], [-2.537, 5.289, -12.792], [-6.204, 4.132, -12.495], [3.132, 7.51, -12.52], [-3.186, 9.434, -12.183], [-5.639, 8.88, -11.247], [-0.938, 7.542, -11.279], [-3.72, 7.086, -11.321], [-6.115, 6.114, -10.762], [-4.073, 4.217, -10.848], [-0.498, 4.348, -10.834], [-0.503, 1.656, -11.013], [1.065, 9.59, -10.362], [1.422, 6.966, -10.186], [-1.571, 9.957, -10.038], [-3.876, 11.422, -9.951], [-2.188, 5.949, -9.656], [-6.045, 7.691, -8.689], [-2.143, 3.46, -8.626], [-5.84, 4.761, -8.614], [-1.895, 8.076, -8.392], [2.034, 8.517, -8.239], [-0.031, 3.95, -7.247], [-4.073, 8.064, -7.173], [-7.854, 4.027, -7.151], [-4.013, 4.064, -7.091], [0.046, 7.991, -6.913], [-0.027, 10.07, -5.639], [-3.985, 6.074, -5.681], [-4.008, 10.038, -5.706], [0.012, 2.016, -5.702], [-0.004, 5.912, -5.675], [2.007, 6.02, -4.257], [-2.007, 2.007, -4.257], [-2.007, 6.02, -4.257], [-2.007, 10.033, -4.257], [-6.02, 6.02, -4.257], [2.007, 8.027, -2.838], [-2.007, 4.013, -2.838], [-2.007, 8.027, -2.838], [-6.02, 4.013, -2.838], [-6.02, 8.027, -2.838], [-4.013, 8.027, -1.419], [0.0, 0.0, -1.419], [0.0, 4.013, -1.419], [0.0, 8.027, -1.419], [-4.013, 4.013, -1.419], [-4.013, 10.033, 0.0], [0.0, 2.007, 0.0], [0.0, 6.02, 0.0], [0.0, 10.033, 0.0], [-4.013, 6.02, 0.0], [-2.007, 6.02, 1.419], [-2.007, 10.033, 1.419], [-6.02, 6.02, 1.419], [2.007, 6.02, 1.419], [-2.007, 2.007, 1.419], [-2.007, 8.027, 2.838], [-6.02, 4.013, 2.838], [-6.02, 8.027, 2.838], [2.007, 8.027, 2.838], [-2.007, 4.013, 2.838], [0.0, 4.013, 4.257], [0.0, 8.027, 4.257], [-4.013, 4.013, 4.257], [-4.013, 8.027, 4.257], [0.0, 0.0, 4.257], [-0.041, 5.987, 5.62], [0.011, 10.028, 5.699], [-3.983, 6.029, 5.665], [-3.979, 10.065, 5.735], [-0.01, 2.001, 5.707], [1.936, 6.173, 7.034], [-5.973, 5.935, 7.062], [-1.999, 5.884, 7.104], [-2.034, 2.07, 7.193], [-1.95, 10.05, 7.214], [1.798, 4.17, 8.32], [-1.427, 7.859, 8.416], [1.08, 7.969, 8.506], [-2.565, 4.075, 8.778], [-5.143, 3.912, 8.73], [-3.698, 11.681, 9.595], [-6.241, 6.165, 9.69], [-1.408, 1.666, 9.742], [-2.283, 9.524, 10.194], [-4.917, 8.518, 10.528], [-0.055, 3.63, 10.708], [-3.812, 2.441, 10.89], [-1.641, 6.929, 11.052], [1.426, 7.769, 11.136], [-4.173, 5.976, 11.26], [0.419, 1.04, 11.615], [-2.21, 4.404, 11.618], [-5.462, 3.932, 12.25], [-4.459, 10.588, 12.214], [0.485, 5.733, 12.273], [-6.238, 7.056, 12.51], [-1.735, 1.819, 12.491], [-0.71, 8.764, 12.56], [-3.484, 8.052, 12.96], [-4.37, 5.815, 14.075], [-3.571, 2.867, 14.068], [1.471, 7.755, 14.054], [-0.571, 3.855, 14.06], [-7.512, 4.853, 14.131], [-1.504, 6.718, 14.106], [-2.463, 10.039, 14.208], [-5.578, 8.957, 14.282], [-1.565, 1.808, 15.438], [-6.464, 6.834, 15.456], [-0.519, 8.772, 15.462], [-5.494, 3.97, 15.516], [-4.491, 10.92, 15.538], [0.427, 5.825, 15.541], [-2.503, 4.75, 15.558], [-3.486, 7.906, 15.593], [-3.572, 2.772, 16.751], [1.514, 7.813, 16.752], [-7.544, 4.884, 16.776], [-2.451, 9.893, 16.8], [-1.542, 6.816, 16.784], [-0.472, 3.781, 16.748], [-5.531, 8.882, 16.832], [-4.474, 5.897, 16.776], [-5.516, 3.862, 18.16], [-0.479, 8.798, 18.175], [-1.532, 1.822, 18.159], [-4.487, 10.862, 18.192], [-3.5, 7.873, 18.202], [-2.516, 4.809, 18.177], [0.487, 5.843, 18.19], [-6.515, 6.862, 18.163], [-3.55, 2.813, 19.834], [1.553, 7.816, 19.864], [-7.52, 4.852, 19.83], [-2.441, 9.853, 19.85], [-1.516, 6.817, 19.865], [-0.521, 3.846, 19.832], [-5.522, 8.877, 19.866], [-4.534, 5.847, 19.829], [-5.521, 3.869, 21.227], [-0.403, 8.745, 21.281], [-1.544, 1.845, 21.187], [-4.349, 10.807, 21.326], [-3.525, 7.862, 21.21], [-2.623, 4.812, 21.252], [0.484, 5.886, 21.31], [-6.544, 6.887, 21.221]]}}, {"contact_face": "(001)", "contact_strains_percent": [6.9, -6.0], "area_angstrom2": 96.6, "formula": "Cu41Ge98Ti62", "electron_barrier_eV": 0.5, "hole_barrier_eV": 0.16, "interface_energy_J_per_m2": -0.39, "rough_electron_barriers_at_the_semiconductors_upper_and_lower_faces_from_the_field_in_its_middle_eV": [0.34, 0.65], "depth_of_the_deepest_atom_whose_bonding_differs_from_the_bulks_angstrom": 5.7, "k_mesh": [4, 4, 1], "largest_force_eV_per_angstrom": 0.125, "relaxation_settled": true, "thickest_mixed_layer_angstrom": 3.8, "contact_atoms": 103, "contact_atoms_over_3.6_angstrom_from_the_semiconductors": 49, "structure_from_the_learned_potential": {"lattice_angstrom": [[4.013, 8.027, 0.0], [-8.027, 8.027, 0.0], [2.332, -3.783, 37.508]], "species": ["Cu", "Cu", "Cu", "Cu", "Cu", "Cu", "Cu", "Cu", "Cu", "Cu", "Ti", "Ti", "Ti", "Ti", "Ti", "Ti", "Ti", "Ti", "Ti", "Ti", "Ge", "Ge", "Ge", "Ge", "Ti", "Ge", "Ti", "Ge", "Ge", "Ge", "Ti", "Ti", "Ti", "Ti", "Ti", "Ti", "Ti", "Ti", "Ge", "Ge", "Ti", "Ge", "Ge", "Ge", "Ge", "Ge", "Ge", "Ge", "Ge", "Ge", "Ge", "Ge", "Ge", "Ge", "Ge", "Ge", "Ge", "Ge", "Ge", "Ge", "Ge", "Ge", "Ge", "Ge", "Ge", "Ge", "Ge", "Ge", "Ge", "Ge", "Ge", "Ge", "Ge", "Ge", "Ge", "Ge", "Ge", "Ge", "Ge", "Ge", "Ge", "Ge", "Ge", "Ge", "Ge", "Ge", "Ge", "Ge", "Ge", "Ge", "Ge", "Ge", "Ge", "Ge", "Ge", "Ge", "Ge", "Ge", "Ge", "Ge", "Ge", "Ge", "Ge", "Ge", "Ge", "Ge", "Ge", "Ge", "Ge", "Ge", "Ge", "Ge", "Ge", "Ge", "Ge", "Ge", "Ge", "Ge", "Ge", "Ti", "Ge", "Ge", "Ti", "Ti", "Ge", "Ge", "Ge", "Ti", "Cu", "Ti", "Ti", "Ti", "Ti", "Ti", "Ti", "Ge", "Ge", "Ge", "Ge", "Ti", "Ge", "Ti", "Ti", "Ti", "Ti", "Ti", "Ti", "Ti", "Ti", "Ti", "Ti", "Cu", "Cu", "Cu", "Cu", "Cu", "Cu", "Cu", "Cu", "Cu", "Cu", "Cu", "Cu", "Cu", "Cu", "Cu", "Cu", "Cu", "Cu", "Cu", "Cu", "Ti", "Ti", "Ti", "Ti", "Ti", "Ti", "Ti", "Ti", "Ti", "Ti", "Ti", "Ti", "Ti", "Ti", "Ti", "Ti", "Ti", "Ti", "Ti", "Ti", "Cu", "Cu", "Cu", "Cu", "Cu", "Cu", "Cu", "Cu", "Cu", "Cu"], "cartesian_positions_angstrom": [[3.359, 6.952, -15.172], [1.498, 2.815, -15.085], [-0.995, 12.494, -15.088], [-3.777, 11.661, -15.055], [0.568, 6.128, -14.947], [-5.684, 7.825, -14.966], [-3.018, 8.638, -14.892], [-1.948, 5.264, -14.89], [-0.263, 9.234, -14.86], [-1.276, 2.076, -14.875], [-3.148, 3.313, -13.757], [-2.817, 13.802, -13.795], [-3.829, 6.583, -13.69], [2.599, 5.034, -13.73], [0.316, 0.62, -13.562], [-2.135, 10.589, -13.395], [-4.992, 9.967, -13.335], [1.615, 7.804, -13.247], [0.157, 3.913, -13.278], [-1.221, 7.33, -13.146], [-0.982, 12.782, -12.456], [-0.047, 9.51, -12.241], [-1.972, 4.858, -12.073], [-3.489, 8.42, -11.972], [-1.548, 2.126, -11.886], [-4.371, 14.579, -11.793], [-5.868, 7.375, -11.613], [-6.995, 9.886, -11.531], [-5.7, 11.972, -11.491], [0.291, 6.039, -11.394], [-3.132, 12.237, -11.212], [-2.001, 9.757, -10.553], [0.279, 11.566, -10.537], [-2.723, 6.548, -10.324], [0.276, 8.264, -9.965], [-0.136, 3.755, -10.04], [-0.309, 0.351, -9.921], [-4.874, 10.089, -9.953], [-5.188, 5.651, -9.815], [-2.041, 2.076, -9.289], [-3.668, 13.929, -8.982], [1.869, 6.563, -9.096], [-5.833, 7.924, -8.748], [-2.176, 11.545, -8.711], [1.976, 4.052, -8.43], [-1.96, 8.219, -8.469], [-2.112, 4.635, -8.422], [3.968, 8.057, -7.298], [0.17, 7.984, -7.22], [-3.964, 7.989, -7.087], [-0.11, 11.96, -7.141], [-4.021, 12.004, -7.021], [-0.076, 4.048, -7.031], [-0.009, 1.963, -5.709], [-0.002, 6.075, -5.674], [0.037, 9.963, -5.707], [-4.037, 5.961, -5.683], [-4.02, 9.981, -5.643], [-3.994, 14.118, -5.716], [-6.02, 6.02, -4.257], [-6.02, 10.033, -4.257], [2.007, 6.02, -4.257], [-2.007, 2.007, -4.257], [-2.007, 6.02, -4.257], [-2.007, 10.033, -4.257], [-6.02, 8.027, -2.838], [-6.02, 12.04, -2.838], [2.007, 8.027, -2.838], [-2.007, 4.013, -2.838], [-2.007, 8.027, -2.838], [-2.007, 12.04, -2.838], [-4.013, 4.013, -1.419], [-4.013, 8.027, -1.419], [-4.013, 12.04, -1.419], [-8.027, 8.027, -1.419], [0.0, 4.013, -1.419], [0.0, 8.027, -1.419], [-4.013, 6.02, 0.0], [-4.013, 10.033, 0.0], [-4.013, 14.047, 0.0], [0.0, 2.007, 0.0], [0.0, 6.02, 0.0], [0.0, 10.033, 0.0], [-2.007, 2.007, 1.419], [-2.007, 6.02, 1.419], [-2.007, 10.033, 1.419], [-6.02, 6.02, 1.419], [-6.02, 10.033, 1.419], [2.007, 6.02, 1.419], [-2.007, 4.013, 2.838], [-2.007, 8.027, 2.838], [-2.007, 12.04, 2.838], [-6.02, 8.027, 2.838], [-6.02, 12.04, 2.838], [2.007, 8.027, 2.838], [-8.027, 8.027, 4.257], [0.0, 4.013, 4.257], [0.0, 8.027, 4.257], [-4.013, 4.013, 4.257], [-4.013, 8.027, 4.257], [-4.013, 12.04, 4.257], [0.04, 2.024, 5.664], [-0.002, 6.034, 5.726], [-0.059, 10.017, 5.686], [-4.112, 6.054, 5.693], [-3.968, 10.002, 5.698], [-4.069, 14.031, 5.686], [2.01, 9.985, 6.991], [-2.082, 5.949, 7.068], [-5.977, 10.047, 7.129], [-2.007, 9.969, 7.2], [2.01, 6.152, 7.192], [-6.137, 6.186, 7.17], [-1.827, 3.913, 8.446], [-5.868, 12.18, 8.548], [2.54, 8.176, 8.552], [-6.823, 8.136, 8.611], [-1.834, 7.626, 8.768], [-1.472, 12.679, 8.983], [-1.891, 10.024, 9.696], [0.094, 3.265, 9.884], [0.342, 11.138, 9.999], [-3.307, 5.692, 10.047], [-5.482, 10.169, 9.922], [-3.48, 12.068, 10.212], [-3.926, 8.12, 10.352], [1.033, 8.733, 10.686], [-0.189, 0.902, 10.872], [-0.754, 5.201, 10.881], [-6.335, 6.71, 10.9], [-1.384, 7.741, 11.324], [-1.127, 12.583, 12.011], [-1.884, 2.959, 12.009], [-3.29, 9.928, 12.134], [1.178, 3.514, 12.305], [-5.955, 8.947, 12.354], [3.211, 7.075, 12.45], [0.466, 6.325, 12.559], [-2.505, 5.563, 12.549], [-4.037, 12.577, 12.572], [-0.669, 10.029, 12.59], [-4.138, 7.327, 13.398], [1.323, 8.641, 13.619], [-2.702, 14.505, 13.885], [-0.022, 1.511, 13.889], [-1.468, 7.87, 14.008], [-0.671, 4.473, 14.14], [-3.462, 3.78, 14.161], [-5.038, 10.542, 14.182], [2.155, 5.458, 14.223], [-2.244, 11.333, 14.243], [-3.232, 9.161, 15.37], [-5.944, 8.464, 15.378], [3.211, 7.49, 15.376], [-2.512, 5.937, 15.41], [-0.421, 9.803, 15.46], [-5.089, 5.314, 15.416], [-1.726, 2.491, 15.481], [0.246, 6.644, 15.468], [1.064, 3.366, 15.533], [-3.911, 12.641, 15.529], [-4.21, 7.247, 16.663], [-2.204, 11.177, 16.764], [-4.954, 10.48, 16.741], [-2.917, 14.547, 16.672], [2.087, 5.462, 16.761], [-0.724, 4.64, 16.73], [0.165, 1.38, 16.678], [1.36, 8.558, 16.641], [-1.497, 7.91, 16.703], [-3.441, 3.884, 16.732], [-3.236, 9.188, 18.126], [-1.231, 13.197, 18.088], [-4.046, 12.43, 18.157], [-6.017, 8.42, 18.146], [3.19, 7.464, 18.126], [0.333, 6.674, 18.143], [1.146, 3.475, 18.168], [-1.621, 2.621, 18.126], [-0.408, 9.897, 18.109], [-2.456, 5.914, 18.111], [-4.224, 7.14, 19.787], [-2.247, 11.196, 19.786], [-5.056, 10.411, 19.894], [-2.999, 14.378, 19.859], [2.146, 5.508, 19.872], [-0.657, 4.686, 19.849], [0.181, 1.462, 19.892], [1.374, 8.684, 19.812], [-1.436, 7.931, 19.815], [-3.43, 3.9, 19.818], [-3.266, 9.137, 21.194], [-1.195, 13.151, 21.236], [-4.106, 12.467, 21.354], [-5.976, 8.308, 21.311], [3.197, 7.459, 21.244], [0.379, 6.699, 21.282], [1.067, 3.54, 21.393], [-1.609, 2.685, 21.262], [-0.446, 9.969, 21.164], [-2.41, 5.924, 21.227]]}, "structure_relaxed_in_r2scan": {"lattice_angstrom": [[4.013, 8.027, 0.0], [-8.027, 8.027, 0.0], [2.673, -3.774, 37.459]], "species": ["Cu", "Cu", "Cu", "Cu", "Cu", "Cu", "Cu", "Cu", "Cu", "Cu", "Ti", "Ti", "Ti", "Ti", "Ti", "Ti", "Ti", "Ti", "Ti", "Ti", "Ge", "Ge", "Ge", "Ge", "Ti", "Ge", "Ti", "Ge", "Ge", "Ge", "Ti", "Ti", "Ti", "Ti", "Ti", "Ti", "Ti", "Ti", "Ge", "Ge", "Ti", "Ge", "Ge", "Ge", "Ge", "Ge", "Ge", "Ge", "Ge", "Ge", "Ge", "Ge", "Ge", "Ge", "Ge", "Ge", "Ge", "Ge", "Ge", "Ge", "Ge", "Ge", "Ge", "Ge", "Ge", "Ge", "Ge", "Ge", "Ge", "Ge", "Ge", "Ge", "Ge", "Ge", "Ge", "Ge", "Ge", "Ge", "Ge", "Ge", "Ge", "Ge", "Ge", "Ge", "Ge", "Ge", "Ge", "Ge", "Ge", "Ge", "Ge", "Ge", "Ge", "Ge", "Ge", "Ge", "Ge", "Ge", "Ge", "Ge", "Ge", "Ge", "Ge", "Ge", "Ge", "Ge", "Ge", "Ge", "Ge", "Ge", "Ge", "Ge", "Ge", "Ge", "Ge", "Ge", "Ge", "Ge", "Ge", "Ti", "Ge", "Ge", "Ti", "Ti", "Ge", "Ge", "Ge", "Ti", "Cu", "Ti", "Ti", "Ti", "Ti", "Ti", "Ti", "Ge", "Ge", "Ge", "Ge", "Ti", "Ge", "Ti", "Ti", "Ti", "Ti", "Ti", "Ti", "Ti", "Ti", "Ti", "Ti", "Cu", "Cu", "Cu", "Cu", "Cu", "Cu", "Cu", "Cu", "Cu", "Cu", "Cu", "Cu", "Cu", "Cu", "Cu", "Cu", "Cu", "Cu", "Cu", "Cu", "Ti", "Ti", "Ti", "Ti", "Ti", "Ti", "Ti", "Ti", "Ti", "Ti", "Ti", "Ti", "Ti", "Ti", "Ti", "Ti", "Ti", "Ti", "Ti", "Ti", "Cu", "Cu", "Cu", "Cu", "Cu", "Cu", "Cu", "Cu", "Cu", "Cu"], "cartesian_positions_angstrom": [[3.097, 7.035, -15.11], [1.206, 2.97, -15.118], [-1.301, 12.553, -15.004], [-4.074, 11.703, -14.986], [0.187, 6.081, -14.899], [-5.993, 7.84, -14.899], [-3.337, 8.756, -14.768], [-2.312, 5.254, -14.821], [-0.638, 9.361, -14.791], [-1.758, 2.113, -14.859], [-3.584, 3.352, -13.576], [-3.06, 13.79, -13.69], [-4.145, 6.564, -13.566], [2.266, 5.109, -13.73], [0.052, 0.837, -13.649], [-2.474, 10.76, -13.109], [-5.353, 10.064, -13.377], [1.2, 8.019, -13.384], [-0.241, 3.794, -13.288], [-1.562, 7.418, -13.118], [-1.291, 12.889, -12.067], [-0.383, 9.6, -11.96], [-2.226, 4.916, -12.014], [-3.712, 8.624, -12.078], [-1.82, 2.088, -11.825], [-4.768, 14.934, -12.111], [-6.123, 7.481, -11.704], [-7.296, 9.916, -11.471], [-6.03, 11.971, -11.553], [0.302, 6.012, -11.829], [-3.714, 12.75, -10.958], [-2.214, 9.411, -10.178], [0.192, 11.626, -10.112], [-3.308, 6.647, -10.475], [0.297, 8.068, -10.025], [-0.288, 3.91, -9.994], [-0.322, 0.196, -9.879], [-5.047, 9.922, -10.203], [-5.531, 5.705, -9.626], [-2.071, 1.936, -9.198], [-3.718, 14.009, -8.324], [1.962, 6.269, -9.366], [-5.939, 8.0, -8.698], [-2.265, 11.48, -8.648], [2.321, 3.892, -8.63], [-1.877, 7.559, -8.424], [-2.122, 5.026, -8.463], [3.138, 8.182, -7.216], [0.539, 7.988, -7.176], [-3.944, 8.02, -7.147], [-0.006, 11.979, -7.17], [-3.95, 11.977, -6.809], [-0.06, 4.041, -7.204], [-0.047, 1.997, -5.739], [0.034, 6.03, -5.718], [0.028, 9.962, -5.716], [-4.048, 5.977, -5.706], [-4.01, 9.918, -5.592], [-4.013, 14.222, -5.641], [-6.02, 6.02, -4.257], [-6.02, 10.033, -4.257], [2.007, 6.02, -4.257], [-2.007, 2.007, -4.257], [-2.007, 6.02, -4.257], [-2.007, 10.033, -4.257], [-6.02, 8.027, -2.838], [-6.02, 12.04, -2.838], [2.007, 8.027, -2.838], [-2.007, 4.013, -2.838], [-2.007, 8.027, -2.838], [-2.007, 12.04, -2.838], [-4.013, 4.013, -1.419], [-4.013, 8.027, -1.419], [-4.013, 12.04, -1.419], [-8.027, 8.027, -1.419], [0.0, 4.013, -1.419], [0.0, 8.027, -1.419], [-4.013, 6.02, 0.0], [-4.013, 10.033, 0.0], [-4.013, 14.047, 0.0], [0.0, 2.007, 0.0], [0.0, 6.02, 0.0], [0.0, 10.033, 0.0], [-2.007, 2.007, 1.419], [-2.007, 6.02, 1.419], [-2.007, 10.033, 1.419], [-6.02, 6.02, 1.419], [-6.02, 10.033, 1.419], [2.007, 6.02, 1.419], [-2.007, 4.013, 2.838], [-2.007, 8.027, 2.838], [-2.007, 12.04, 2.838], [-6.02, 8.027, 2.838], [-6.02, 12.04, 2.838], [2.007, 8.027, 2.838], [-8.027, 8.027, 4.257], [0.0, 4.013, 4.257], [0.0, 8.027, 4.257], [-4.013, 4.013, 4.257], [-4.013, 8.027, 4.257], [-4.013, 12.04, 4.257], [0.049, 2.028, 5.643], [0.002, 6.029, 5.709], [-0.047, 10.018, 5.67], [-4.122, 6.06, 5.685], [-3.959, 9.996, 5.697], [-4.06, 14.031, 5.675], [2.023, 9.986, 6.966], [-2.086, 5.999, 7.052], [-5.98, 10.034, 7.104], [-1.984, 10.014, 7.196], [2.012, 6.145, 7.165], [-6.133, 6.205, 7.172], [-1.75, 3.924, 8.38], [-5.8, 12.158, 8.506], [2.535, 8.163, 8.511], [-6.899, 8.179, 8.581], [-1.844, 7.698, 8.75], [-1.483, 12.712, 9.001], [-1.763, 10.079, 9.696], [0.129, 3.343, 9.875], [0.441, 11.209, 9.948], [-3.185, 5.736, 9.931], [-5.554, 10.144, 9.945], [-3.56, 12.06, 10.153], [-3.944, 8.121, 10.358], [1.035, 8.804, 10.633], [-0.201, 0.97, 10.874], [-0.708, 5.179, 11.055], [-6.408, 6.756, 10.863], [-1.397, 7.752, 11.295], [-1.103, 12.614, 11.954], [-1.864, 2.974, 12.073], [-3.33, 9.979, 12.054], [1.168, 3.554, 12.298], [-5.988, 8.928, 12.347], [3.201, 7.128, 12.446], [0.52, 6.482, 12.558], [-2.573, 5.616, 12.505], [-4.063, 12.59, 12.526], [-0.686, 10.063, 12.547], [-4.156, 7.356, 13.443], [1.326, 8.725, 13.694], [-2.707, 14.498, 13.864], [-0.02, 1.589, 13.901], [-1.494, 7.944, 13.992], [-0.672, 4.629, 14.088], [-3.502, 3.837, 14.147], [-5.064, 10.531, 14.138], [2.174, 5.486, 14.218], [-2.269, 11.352, 14.19], [-3.253, 9.198, 15.368], [-6.001, 8.456, 15.383], [3.227, 7.559, 15.374], [-2.535, 5.99, 15.4], [-0.438, 9.851, 15.464], [-5.107, 5.349, 15.413], [-1.708, 2.64, 15.443], [0.312, 6.776, 15.446], [1.07, 3.478, 15.496], [-3.938, 12.614, 15.508], [-4.226, 7.285, 16.641], [-2.192, 11.232, 16.745], [-4.991, 10.502, 16.719], [-2.968, 14.523, 16.673], [2.128, 5.563, 16.759], [-0.693, 4.755, 16.7], [0.164, 1.5, 16.665], [1.403, 8.695, 16.628], [-1.499, 7.954, 16.696], [-3.453, 3.936, 16.734], [-3.238, 9.253, 18.123], [-1.238, 13.252, 18.099], [-4.061, 12.465, 18.164], [-6.042, 8.46, 18.135], [3.193, 7.562, 18.141], [0.354, 6.773, 18.138], [1.158, 3.558, 18.169], [-1.609, 2.718, 18.139], [-0.401, 9.952, 18.125], [-2.444, 5.972, 18.11], [-4.227, 7.21, 19.751], [-2.238, 11.272, 19.788], [-5.075, 10.448, 19.886], [-3.024, 14.422, 19.845], [2.148, 5.584, 19.877], [-0.636, 4.768, 19.862], [0.187, 1.543, 19.889], [1.388, 8.769, 19.827], [-1.433, 7.97, 19.8], [-3.429, 3.968, 19.823], [-3.218, 9.232, 21.162], [-1.183, 13.271, 21.212], [-4.14, 12.449, 21.354], [-6.028, 8.32, 21.3], [3.187, 7.556, 21.271], [0.392, 6.793, 21.315], [1.072, 3.608, 21.46], [-1.589, 2.769, 21.294], [-0.45, 10.005, 21.191], [-2.41, 5.974, 21.236]]}}, {"contact_face": "(001)", "contact_strains_percent": [-3.5, -3.5], "area_angstrom2": 80.5, "formula": "Cu36Ge81Ti56", "electron_barrier_eV": 0.43, "hole_barrier_eV": 0.23, "interface_energy_J_per_m2": -0.21, "rough_electron_barriers_at_the_semiconductors_upper_and_lower_faces_from_the_field_in_its_middle_eV": [0.34, 0.51], "k_mesh": [4, 4, 1], "largest_force_eV_per_angstrom": 0.114, "relaxation_settled": true, "thickest_mixed_layer_angstrom": 2.9, "contact_atoms": 92, "contact_atoms_over_3.6_angstrom_from_the_semiconductors": 50, "structure_from_the_learned_potential": {"lattice_angstrom": [[4.013, 8.027, 0.0], [-8.027, 4.013, 0.0], [-0.39, -2.141, 38.649]], "species": ["Ti", "Ti", "Ti", "Ti", "Ti", "Ti", "Ti", "Ti", "Ti", "Ge", "Ge", "Ti", "Ti", "Ge", "Ti", "Ti", "Ti", "Ti", "Ge", "Ti", "Ge", "Ge", "Ti", "Ge", "Ti", "Ti", "Ge", "Ge", "Ge", "Ge", "Ge", "Ge", "Ge", "Ge", "Ge", "Ge", "Ge", "Ge", "Ge", "Ge", "Ge", "Ge", "Ge", "Ge", "Ge", "Ge", "Ge", "Ge", "Ge", "Ge", "Ge", "Ge", "Ge", "Ge", "Ge", "Ge", "Ge", "Ge", "Ge", "Ge", "Ge", "Ge", "Ge", "Ge", "Ge", "Ge", "Ge", "Ge", "Ge", "Ge", "Ge", "Ge", "Ge", "Ge", "Ge", "Ge", "Ge", "Ge", "Ge", "Ge", "Ge", "Ge", "Ge", "Ge", "Ge", "Ge", "Ge", "Ge", "Ge", "Ge", "Ge", "Ge", "Ti", "Ti", "Ge", "Ge", "Ge", "Ge", "Ge", "Ge", "Ge", "Ti", "Ti", "Ti", "Ti", "Ti", "Ti", "Ti", "Ti", "Ge", "Ti", "Ti", "Ti", "Ti", "Ti", "Ti", "Ti", "Ti", "Ti", "Cu", "Cu", "Cu", "Cu", "Cu", "Cu", "Cu", "Cu", "Cu", "Cu", "Cu", "Cu", "Cu", "Cu", "Cu", "Cu", "Cu", "Cu", "Ti", "Ti", "Ti", "Ti", "Ti", "Ti", "Ti", "Ti", "Ti", "Ti", "Ti", "Ti", "Ti", "Ti", "Ti", "Ti", "Ti", "Ti", "Cu", "Cu", "Cu", "Cu", "Cu", "Cu", "Cu", "Cu", "Cu", "Cu", "Cu", "Cu", "Cu", "Cu", "Cu", "Cu", "Cu", "Cu"], "cartesian_positions_angstrom": [[0.235, 8.423, -13.96], [-2.439, 2.944, -13.966], [0.312, 1.626, -13.808], [-1.191, 5.676, -13.748], [1.634, 4.358, -13.664], [-5.147, 4.37, -13.652], [-2.485, 9.77, -13.54], [3.046, 6.886, -13.531], [-3.787, 7.004, -13.388], [-1.541, 7.86, -12.151], [-3.113, 4.668, -12.128], [0.747, 6.519, -12.105], [-1.751, 0.996, -12.164], [-6.07, 6.42, -11.962], [-0.589, 3.534, -11.951], [-4.206, 2.258, -11.84], [-6.978, 3.866, -11.586], [-4.47, 8.701, -11.276], [2.761, 7.048, -10.535], [-1.626, 5.876, -10.548], [0.847, 4.935, -10.176], [-2.09, 9.837, -10.114], [-4.548, 5.709, -10.075], [-2.218, 2.236, -9.89], [0.03, 8.06, -9.808], [0.473, 1.972, -9.704], [-2.745, 7.673, -9.171], [-6.05, 3.926, -8.763], [-2.081, 4.275, -8.542], [-5.937, 7.669, -8.485], [2.224, 8.22, -8.393], [-0.107, 8.031, -7.236], [-4.082, 4.011, -7.165], [-0.049, 3.974, -7.115], [-7.834, 4.089, -7.053], [-3.973, 8.028, -7.076], [-0.012, 10.003, -5.732], [-4.03, 5.998, -5.681], [-4.0, 10.061, -5.689], [0.008, 2.043, -5.623], [0.013, 6.048, -5.732], [2.007, 6.02, -4.257], [-2.007, 2.007, -4.257], [-2.007, 6.02, -4.257], [-2.007, 10.033, -4.257], [-6.02, 6.02, -4.257], [2.007, 8.027, -2.838], [-2.007, 4.013, -2.838], [-2.007, 8.027, -2.838], [-6.02, 4.013, -2.838], [-6.02, 8.027, -2.838], [-4.013, 8.027, -1.419], [0.0, 0.0, -1.419], [0.0, 4.013, -1.419], [0.0, 8.027, -1.419], [-4.013, 4.013, -1.419], [-4.013, 10.033, 0.0], [0.0, 2.007, 0.0], [0.0, 6.02, 0.0], [0.0, 10.033, 0.0], [-4.013, 6.02, 0.0], [-2.007, 6.02, 1.419], [-2.007, 10.033, 1.419], [-6.02, 6.02, 1.419], [2.007, 6.02, 1.419], [-2.007, 2.007, 1.419], [-2.007, 8.027, 2.838], [-6.02, 4.013, 2.838], [-6.02, 8.027, 2.838], [2.007, 8.027, 2.838], [-2.007, 4.013, 2.838], [0.0, 4.013, 4.257], [0.0, 8.027, 4.257], [-4.013, 4.013, 4.257], [-4.013, 8.027, 4.257], [0.0, 0.0, 4.257], [-0.002, 6.021, 5.669], [-0.036, 10.052, 5.748], [-4.041, 6.012, 5.729], [-3.964, 9.999, 5.661], [0.018, 2.024, 5.648], [2.034, 5.946, 7.012], [-1.963, 1.89, 7.089], [-6.082, 6.026, 7.161], [-1.982, 5.958, 7.133], [-2.052, 10.068, 7.235], [2.475, 7.842, 8.437], [-6.789, 4.089, 8.544], [1.827, 4.069, 8.547], [-1.695, 7.975, 8.572], [-1.884, 3.818, 8.601], [-3.976, 8.062, 9.632], [-0.773, 1.314, 10.292], [-2.313, 5.79, 10.228], [0.038, 3.984, 10.376], [-2.89, 3.075, 10.795], [1.756, 7.136, 11.066], [-6.234, 4.263, 10.988], [-0.696, 8.084, 11.005], [-3.43, 9.737, 11.328], [-4.86, 6.493, 11.331], [2.368, 4.841, 12.274], [-0.286, 5.869, 12.368], [0.816, 2.323, 12.444], [1.324, 9.205, 12.542], [-1.291, 10.249, 12.492], [-2.745, 7.437, 12.526], [-3.862, 4.604, 12.578], [3.782, 7.721, 12.63], [-1.482, 3.532, 13.168], [-4.871, 6.849, 14.166], [-3.528, 9.525, 14.097], [1.794, 6.843, 14.247], [-0.788, 8.179, 14.314], [-6.157, 4.214, 14.354], [0.611, 4.236, 14.482], [-2.141, 5.608, 14.543], [-0.797, 1.491, 14.598], [-3.534, 2.824, 14.623], [-1.447, 3.573, 16.046], [-6.732, 6.223, 15.947], [-4.212, 4.944, 15.937], [1.164, 8.759, 15.962], [-4.156, 11.402, 15.803], [-1.638, 10.151, 15.847], [-0.093, 6.254, 15.959], [-5.372, 8.882, 15.845], [-2.913, 7.66, 15.812], [0.618, 4.245, 17.224], [-4.788, 6.945, 17.27], [-2.164, 5.647, 17.228], [-0.789, 1.441, 17.215], [-6.222, 4.141, 17.191], [-3.553, 2.812, 17.22], [1.934, 6.809, 17.223], [-3.513, 9.551, 17.311], [-0.893, 8.22, 17.204], [-1.475, 3.525, 18.716], [-6.844, 6.204, 18.725], [-4.163, 4.853, 18.703], [1.192, 8.846, 18.76], [-4.172, 11.552, 18.794], [-1.494, 10.211, 18.772], [-0.127, 6.219, 18.772], [-5.501, 8.888, 18.811], [-2.814, 7.56, 18.788], [0.507, 4.192, 20.57], [-4.835, 6.842, 20.49], [-2.148, 5.521, 20.509], [-0.814, 1.544, 20.571], [-6.163, 4.222, 20.507], [-3.477, 2.851, 20.528], [1.871, 6.854, 20.628], [-3.505, 9.555, 20.576], [-0.819, 8.224, 20.576], [-1.501, 3.586, 22.138], [-6.777, 6.23, 22.088], [-4.153, 4.878, 21.991], [1.195, 8.855, 22.107], [-4.074, 11.599, 22.103], [-1.533, 10.297, 22.053], [-0.192, 6.215, 22.098], [-5.471, 8.722, 22.089], [-2.877, 7.508, 22.015], [0.559, 4.183, 23.46], [-4.752, 6.77, 23.468], [-2.316, 5.587, 23.422], [-0.742, 1.577, 23.391], [-6.038, 4.283, 23.411], [-3.584, 2.942, 23.361], [1.988, 6.703, 23.374], [-3.493, 9.491, 23.373], [-0.982, 8.299, 23.348]]}, "structure_relaxed_in_r2scan": {"lattice_angstrom": [[4.013, 8.027, 0.0], [-8.027, 4.013, 0.0], [-0.407, -2.148, 38.636]], "species": ["Ti", "Ti", "Ti", "Ti", "Ti", "Ti", "Ti", "Ti", "Ti", "Ge", "Ge", "Ti", "Ti", "Ge", "Ti", "Ti", "Ti", "Ti", "Ge", "Ti", "Ge", "Ge", "Ti", "Ge", "Ti", "Ti", "Ge", "Ge", "Ge", "Ge", "Ge", "Ge", "Ge", "Ge", "Ge", "Ge", "Ge", "Ge", "Ge", "Ge", "Ge", "Ge", "Ge", "Ge", "Ge", "Ge", "Ge", "Ge", "Ge", "Ge", "Ge", "Ge", "Ge", "Ge", "Ge", "Ge", "Ge", "Ge", "Ge", "Ge", "Ge", "Ge", "Ge", "Ge", "Ge", "Ge", "Ge", "Ge", "Ge", "Ge", "Ge", "Ge", "Ge", "Ge", "Ge", "Ge", "Ge", "Ge", "Ge", "Ge", "Ge", "Ge", "Ge", "Ge", "Ge", "Ge", "Ge", "Ge", "Ge", "Ge", "Ge", "Ge", "Ti", "Ti", "Ge", "Ge", "Ge", "Ge", "Ge", "Ge", "Ge", "Ti", "Ti", "Ti", "Ti", "Ti", "Ti", "Ti", "Ti", "Ge", "Ti", "Ti", "Ti", "Ti", "Ti", "Ti", "Ti", "Ti", "Ti", "Cu", "Cu", "Cu", "Cu", "Cu", "Cu", "Cu", "Cu", "Cu", "Cu", "Cu", "Cu", "Cu", "Cu", "Cu", "Cu", "Cu", "Cu", "Ti", "Ti", "Ti", "Ti", "Ti", "Ti", "Ti", "Ti", "Ti", "Ti", "Ti", "Ti", "Ti", "Ti", "Ti", "Ti", "Ti", "Ti", "Cu", "Cu", "Cu", "Cu", "Cu", "Cu", "Cu", "Cu", "Cu", "Cu", "Cu", "Cu", "Cu", "Cu", "Cu", "Cu", "Cu", "Cu"], "cartesian_positions_angstrom": [[0.242, 8.42, -13.944], [-2.434, 2.976, -13.955], [0.328, 1.634, -13.803], [-1.16, 5.692, -13.736], [1.672, 4.363, -13.654], [-5.12, 4.379, -13.637], [-2.478, 9.762, -13.489], [3.045, 6.918, -13.622], [-3.78, 7.006, -13.384], [-1.512, 7.822, -12.129], [-3.077, 4.694, -12.127], [0.798, 6.538, -12.101], [-1.735, 1.018, -12.162], [-6.032, 6.418, -11.953], [-0.558, 3.524, -11.978], [-4.173, 2.264, -11.827], [-7.004, 3.855, -11.64], [-4.516, 8.794, -11.35], [2.764, 7.103, -10.47], [-1.584, 5.837, -10.499], [0.897, 4.893, -10.193], [-2.156, 9.811, -10.203], [-4.484, 5.653, -10.095], [-2.218, 2.255, -9.877], [0.025, 8.088, -9.813], [0.468, 1.888, -9.792], [-2.72, 7.656, -9.172], [-6.03, 3.9, -8.778], [-2.076, 4.282, -8.498], [-6.034, 7.59, -8.457], [2.181, 8.247, -8.36], [-0.123, 8.018, -7.202], [-4.079, 3.994, -7.137], [-0.06, 3.99, -7.063], [-7.851, 4.075, -7.051], [-4.018, 8.022, -7.115], [-0.011, 9.992, -5.711], [-4.038, 6.008, -5.686], [-4.005, 10.037, -5.696], [0.002, 2.033, -5.615], [0.011, 6.052, -5.704], [2.007, 6.02, -4.257], [-2.007, 2.007, -4.257], [-2.007, 6.02, -4.257], [-2.007, 10.033, -4.257], [-6.02, 6.02, -4.257], [2.007, 8.027, -2.838], [-2.007, 4.013, -2.838], [-2.007, 8.027, -2.838], [-6.02, 4.013, -2.838], [-6.02, 8.027, -2.838], [-4.013, 8.027, -1.419], [0.0, 0.0, -1.419], [0.0, 4.013, -1.419], [0.0, 8.027, -1.419], [-4.013, 4.013, -1.419], [-4.013, 10.033, 0.0], [0.0, 2.007, 0.0], [0.0, 6.02, 0.0], [0.0, 10.033, 0.0], [-4.013, 6.02, 0.0], [-2.007, 6.02, 1.419], [-2.007, 10.033, 1.419], [-6.02, 6.02, 1.419], [2.007, 6.02, 1.419], [-2.007, 2.007, 1.419], [-2.007, 8.027, 2.838], [-6.02, 4.013, 2.838], [-6.02, 8.027, 2.838], [2.007, 8.027, 2.838], [-2.007, 4.013, 2.838], [0.0, 4.013, 4.257], [0.0, 8.027, 4.257], [-4.013, 4.013, 4.257], [-4.013, 8.027, 4.257], [0.0, 0.0, 4.257], [-0.03, 6.02, 5.683], [-0.03, 10.05, 5.739], [-4.031, 6.004, 5.732], [-3.968, 10.0, 5.643], [0.01, 2.017, 5.63], [2.032, 5.94, 6.986], [-1.952, 1.869, 7.084], [-6.09, 6.005, 7.126], [-2.002, 5.951, 7.184], [-2.052, 10.069, 7.211], [2.534, 7.824, 8.419], [-6.757, 4.075, 8.539], [1.864, 4.048, 8.487], [-1.707, 8.003, 8.601], [-1.814, 3.766, 8.634], [-3.986, 8.07, 9.627], [-0.773, 1.358, 10.256], [-2.28, 5.775, 10.224], [0.157, 4.014, 10.321], [-2.986, 3.071, 10.737], [1.767, 7.101, 11.068], [-6.226, 4.294, 10.989], [-0.687, 8.081, 11.013], [-3.428, 9.778, 11.275], [-4.869, 6.534, 11.354], [2.366, 4.856, 12.357], [-0.259, 5.831, 12.3], [0.814, 2.359, 12.416], [1.304, 9.207, 12.51], [-1.289, 10.262, 12.505], [-2.738, 7.451, 12.555], [-3.875, 4.62, 12.56], [3.759, 7.757, 12.643], [-1.498, 3.539, 13.096], [-4.863, 6.868, 14.202], [-3.506, 9.56, 14.185], [1.773, 6.884, 14.244], [-0.769, 8.184, 14.314], [-6.154, 4.255, 14.31], [0.575, 4.244, 14.478], [-2.12, 5.613, 14.522], [-0.811, 1.516, 14.579], [-3.528, 2.829, 14.589], [-1.463, 3.57, 16.03], [-6.772, 6.219, 15.929], [-4.192, 4.925, 15.901], [1.178, 8.797, 15.956], [-4.164, 11.47, 15.808], [-1.594, 10.187, 15.83], [-0.099, 6.247, 15.972], [-5.412, 8.915, 15.828], [-2.874, 7.643, 15.808], [0.589, 4.226, 17.225], [-4.801, 6.929, 17.192], [-2.169, 5.615, 17.229], [-0.8, 1.472, 17.237], [-6.203, 4.16, 17.178], [-3.536, 2.836, 17.23], [1.922, 6.846, 17.225], [-3.504, 9.566, 17.236], [-0.867, 8.234, 17.201], [-1.472, 3.534, 18.728], [-6.836, 6.208, 18.732], [-4.174, 4.874, 18.7], [1.187, 8.861, 18.768], [-4.158, 11.553, 18.778], [-1.499, 10.217, 18.748], [-0.135, 6.219, 18.775], [-5.495, 8.886, 18.771], [-2.822, 7.566, 18.744], [0.522, 4.192, 20.561], [-4.832, 6.863, 20.508], [-2.166, 5.534, 20.512], [-0.806, 1.541, 20.556], [-6.161, 4.22, 20.523], [-3.488, 2.873, 20.524], [1.87, 6.863, 20.588], [-3.499, 9.547, 20.556], [-0.829, 8.219, 20.558], [-1.488, 3.569, 22.122], [-6.799, 6.231, 22.097], [-4.158, 4.887, 22.02], [1.188, 8.876, 22.083], [-4.108, 11.579, 22.089], [-1.512, 10.266, 22.069], [-0.182, 6.204, 22.074], [-5.486, 8.788, 22.113], [-2.856, 7.517, 22.06], [0.538, 4.181, 23.457], [-4.759, 6.782, 23.443], [-2.297, 5.569, 23.414], [-0.752, 1.56, 23.406], [-6.061, 4.258, 23.395], [-3.571, 2.956, 23.357], [1.947, 6.769, 23.368], [-3.465, 9.499, 23.384], [-0.956, 8.278, 23.373]]}}], "notes_on_the_results": {"notes": ["the chemical potentials given are in the middle of the range that the two crystals allow; the search could add or remove atoms at those, as if from a reservoir, and the interface energy includes what that gained; had the two crystals been their only source, with pure elements left over, the same cells would give about 0.0 J/m², or less if those elements reacted in turn", "at hole barriers under 0.02 eV the Fermi level is inside r²SCAN's own valence band, whose holes may hold the barrier up", "in all of its cells the two crystals have mixed, so the interface isn't abrupt: the barrier there is that of the mixed layer found, and not of the contact's own crystal and face, and the interface energy includes the heat of that reaction, as far as this thin cell and short search let it go"]}, "run_times": ["structure search with the learned potential PET-MAD, 4 runs (151 to 201 atoms): 520 to 1,081 s each on 16 vCPUs (AMD EPYC, Intel Xeon).", "r²SCAN relaxation in our DFT code, 2 runs (168 to 173 atoms): 216 to 612 s each on 16 vCPUs (AMD EPYC, Intel Xeon).", "r²SCAN single point in our DFT code (168 atoms): 546 s on 60 vCPUs (AMD EPYC).", "r²SCAN relaxation in our DFT code (201 atoms): 1,411 s on 60 vCPUs (AMD EPYC).", "r²SCAN single point in our DFT code, 2 runs (173 to 201 atoms): 231 to 286 s each on 60 vCPUs (AMD EPYC)."]}